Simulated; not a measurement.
{"formula": "Ca2Pt2Ga3Sn", "space_group": "Cm", "property": "surface energy and work function", "of": {"face": "(0 1 0)", "termination": "Ca2Pt2Ga3Sn, with Ca2Pt2Ga3Sn at 2.15 Å beneath it as cut"}, "method": {"name": "r²SCAN on a slab", "program": "dft", "known_error": "In our r²SCAN tests, work functions were 0.2 eV too low on average and up to 0.7 (37 faces of 16 crystals), and five elements' mean surface energies within 21% of measurement; compounds' are untested."}, "notes": ["The surface stress is rough: in our test on one face of a metal, it went from 0.8 to 1.9 N/m with the mesh and the thickness.", "The slab is bare and stoichiometric. A learned potential (PET-OMat) chose its cut and starting positions, from which r²SCAN relaxed it. A reconstruction may have been missed, and no other thickness was tried.", "The values leave out spin–orbit coupling."], "values": {"surface_energy_J_per_m2": 1.16, "work_function_eV": 3.99, "tensile_surface_stress_averaged_over_directions_N_per_m": 1.7, "outer_atoms_move_out_from_slab_middle_A": {"Ca": 0.04, "Pt": -0.15, "Ga": 0.01, "Sn": 0.24}}, "structure": {"cell": {"a": 10.451, "b": 4.306, "c": 7.087, "beta": 90.29}, "sites": [["Ca", "2a", 0, 0, 0], ["Ca", "2a", 0.145, 0, 0.5268], ["Pt", "2a", 0.2779, 0, 0.0144], ["Pt", "2a", 0.8579, 0, 0.531], ["Ga", "2a", 0.4244, 0, 0.7192], ["Ga", "2a", 0.7131, 0, 0.8275], ["Ga", "2a", 0.7211, 0, 0.2159], ["Sn", "2a", 0.4371, 0, 0.319]], "relaxed_in": "r²SCAN", "starting_structure": "a calculated one from the Open Quantum Materials Database", "slab": {"atoms": 40, "thickness_A": 10.8, "surface_cell": {"a": 7.09, "b": 10.45, "gamma": 89.7}}}, "ground_state": {"method": "r²SCAN", "program": "dft", "energy_above_hull_meV_per_atom": 8, "magnetic_order": "none"}, "notes_on_the_results": {"notes": ["The cut breaks 16.2 Ca–Ga (3.03 to 3.50 Å), 8.1 Pt–Ga (2.61 to 2.65 Å), 5.4 Ca–Pt (3.10 to 3.17 Å), 5.4 Ca–Sn (3.19 to 3.39 Å), 2.7 Ga–Ga (3.18 Å), 2.7 Ga–Sn (3.20 Å) and 2.7 Pt–Sn (2.75 Å) bonds per nm², for the two new faces together."]}, "run_times": {"this_property": ["The learned potential PET-OMat, first guess at the structure, which DFT may not use (8 atoms): 6 s on 4 vCPUs (AMD EPYC).", "The learned potential PET-OMat, screening and relaxations of candidate slabs, 3 runs (at most 112 atoms): from 23 s (1 face) to 2.6 min (14 faces) on 16 vCPUs, summing to 3.6 min.", "r²SCAN relaxation in a fixed cell, 4 runs (cell with vacuum): from 50 s (16 atoms, 81 k-points, 5 steps) to 3.7 min (40 atoms, 24 k-points, 6 steps) on 16 vCPUs (Intel Xeon), summing to 10 min.", "r²SCAN single point, 8 runs: from 41 s (16 atoms, 169 k-points, cell with vacuum) to 2.7 min (16 atoms, 780 k-points) on 16 vCPUs (Intel Xeon), summing to 12 min.", "Together these used 6.9 vCPU-hours.", "These runs were for 4 cuts of its faces together."]}}